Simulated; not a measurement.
{"formula": "Rh3Al4", "space_group": "R-3m", "property": "electric field gradients and quadrupole couplings", "method": {"name": "r²SCAN", "program": "dft", "known_error": "In our tests on 74 crystals, 83 quadrupole couplings of various elements lay typically 10% from the measured ones, and within 25% four times in five, though small ones can be far off."}, "notes": ["The gradients are for atoms at rest. Vzz is the tensor's principal value of largest size. A coupling is the size of eQVzz/h, for the isotope's tabulated quadrupole moment Q (Stone, IAEA, INDC(NDS)-0833, 2021). A site's number counts its element's sites in the structure's order."], "caution": "Some of these results are doubtful; see the notes after them.", "values": {"sites": {"Rh1": {"Vzz_1e21_V_per_m2": -0.77, "asymmetry": 0.0}, "Rh2": {"Vzz_1e21_V_per_m2": -0.34, "asymmetry": 0.0}, "Al1": {"Vzz_1e21_V_per_m2": -2.39, "asymmetry": 0.0, "Vzz_axis": "along c (towards a neighbouring Rh)", "isotope": "27Al", "quadrupole_coupling_size_MHz": 8.47, "highest_NQR_line_MHz": 2.54}, "Al2": {"Vzz_1e21_V_per_m2": 2.21, "asymmetry": 0.0, "Vzz_axis": "along c (towards a neighbouring Rh)", "isotope": "27Al", "quadrupole_coupling_size_MHz": 7.83, "highest_NQR_line_MHz": 2.35}}}, "structure": {"cell": {"a": 4.187, "c": 20.204}, "sites": [["Rh", "3a", 0, 0, 0], ["Rh", "6c", 0, 0, 0.2527], ["Al", "6c", 0, 0, 0.1291], ["Al", "6c", 0, 0, 0.3815]], "relaxed_in": "r²SCAN", "starting_structure": "a calculated one from the Alexandria database"}, "ground_state": {"method": "r²SCAN", "program": "dft", "energy_above_hull_meV_per_atom": 64, "magnetic_order": "none"}, "notes_on_the_results": {"notes": ["By Löwdin's projections, Al1's p orbital along the axis of Vzz holds 0.78 electrons, and the two across it 0.65 each on average; Al2's p orbital along the axis of Vzz holds 0.62 electrons, and the two across it 0.74 each on average. These counts move charge from anions to cations, so they compare only between sites with like neighbours, and to about 0.03 electron. In our tests an imbalance of under 0.2 electron followed the gradient poorly.", "At Rh1 and Rh2, a coarser mesh of k-points may change the gradient by up to a quarter, or by 0.04 × 10²¹ V/m² where it is small."]}, "run_times": {"this_property": ["r²SCAN single point with electric field gradients (7 atoms, 4,000 k-points): 11 s on 16 vCPUs (Intel Xeon).", "r²SCAN single point with electric field gradients (7 atoms, 2,048 k-points): 23 s on 4 vCPUs (Intel Xeon).", "r²SCAN single point (7 atoms, 864 k-points): 22 s on 4 vCPUs (Intel Xeon).", "Together these used 5.9 vCPU-minutes."]}}